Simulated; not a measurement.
{"formula": "NbSe2", "space_group": "P-3m1", "property": "optical response and colour of a metal", "method": {"name": "r²SCAN+rVV10", "program": "dft", "known_error": "In our tests on 21 metals, its reflectance near 633 nm missed the measured one by 4 percentage points in the median, but by 19 to 28 in copper, TiN and AuAl₂, and in an earlier test by 38 in VN."}, "notes": ["The spectrum is that of independent particles, without local fields or spin–orbit coupling. The free electrons' damping isn't calculated, but taken as 0.1 eV. The transitions between bands are smeared by 0.1 eV, and their lifetimes, which would smooth peaks and dips, are left out.", "Local fields would change ε most for light polarised perpendicular to its layers.", "The lowest plasmon is taken as the first energy at which ε₁ rises through zero with an ε₂ under 2, or under 5 if that zero is sharp. The strongest peak of energy loss can lie far higher. Over 8 eV ε₁ often grazes zero, so the plasmon can be many eV wide, and another zero could have counted. Its energy hasn't been tested against measurement."], "structure": {"cell": {"a": 3.486, "c": 6.28}, "sites": [["Nb", "1a", 0, 0, 0], ["Se", "2d", "1/3", "2/3", 0.2626]], "relaxed_in": "r²SCAN+rVV10", "starting_structure": "a calculated one from the Materials Project"}, "values": {"unscreened_plasma_energy_of_free_electrons_eV": 4.15, "least_unscreened_plasma_energy_over_polarisations_eV": 2.45, "polarisation_of_plasmon_and_onset": "across c", "lowest_plasmon_eV": 20.72, "interband_onset_eV": null, "reflectance_percent": {"450 nm": 23, "550 nm": 30, "633 nm": 42, "650 nm": 44}, "permittivity_at_633_nm": {"ε1": 0.33, "ε2": 4.9}, "dip_in_reflectance": {"wavelength_nm": 470, "reflectance_percent": 23}, "interband_ε2": {"0.5 eV": 16, "0.75 eV": 15, "1 eV": 18, "1.25 eV": 15, "1.5 eV": 8.7, "2 eV": 4.5, "3 eV": 4.6, "5 eV": 11}, "colour_CIELAB": {"L*": 63, "a*": 10, "b*": 12, "C*": 15}, "sunlight_absorbed_by_an_opaque_piece_percent": 55, "daylight_through_a_10_nm_film_percent": 58, "width_of_hyperbolic_range_eV": 0.02, "absorption_of_a_small_sphere_in_water_um2_per_um3": {"400 to 700 nm": 19, "700 to 1350 nm": 6.9}, "mean_interband_ε2_from_800_to_2500_nm": 15}, "measured": ["Measured on NbSe2 (P63/mmc): plasma energy 1.21 eV (along c, from the integrated optical conductivity, on a single crystal).", "Measured on NbSe2 (P63/mmc): plasma energy 2.71 eV (in the basal plane, conductivity sum rule to 8)."], "ground_state": {"method": "r²SCAN+rVV10", "program": "dft", "energy_above_hull_meV_per_atom": 46, "magnetic_order": "none"}, "notes_on_the_results": {"notes": ["A reflectance is a flat surface's at normal incidence, and the colour is that of its mirror reflection in daylight. They and ε are means over polarisations. The film is free-standing, and the sunlight is AM1.5G. The sphere is far smaller than the wavelength, and a value for a range is a mean over photon energy. The dip is the lowest clear local minimum from 390 to 750 nm, and its place is only rough.", "The crystal is so anisotropic that the film is calculated from the whole tensor of ε, and not from its mean. The film's value is the daylight that passes through flat grains which are much wider than the wavelength, averaged over all their orientations, for unpolarised light that falls face on. A single crystal 10 nm thick would pass 55 to 63%, depending on its orientation. A film whose grains are far smaller than its thickness would pass 59%, by Bruggeman's effective medium. We haven't tested either model of the grains against a measured film, and grains of a size between them can give a value outside both.", "The free electrons' plasma energy is 4.15 eV (4.8 across c and 2.4 along c). The plasmon is given for light polarised across c, where the crystal conducts best. That polarisation's ε₁ first rises through zero at 2.28 eV, but with an ε₂ of 4.5 that is too damped to count as a plasmon. With such a loss a zero counts only if its width is under a fifth of its energy, and this one's width is 1.00 eV. The lowest zero that is sharp, or has little loss, is the plasmon at 20.72 eV.", "Up to 8 eV, the mean ε₂ of the transitions between bands has local peaks of 19 at 1.0 eV and 12 at 4.5 eV. For light polarised across c, the ε₂ of the transitions between bands is already over 1 at 0.3 eV, the lowest energy that is looked at, so no onset is given. A clear window, in which it stays under 1 just above the plasmon, is looked for only where the plasmon lies under 5 eV.", "At 633 nm, by axis, ε is −3.6 + 5.9i across c and 8.2 + 2.9i along c. Depending on the polarisation, it reflects 51% across c and 25% along c, a contrast of 26 points.", "Between 0.5 and 5 eV, a small sphere of it in water absorbs with its most prominent peak at 2.08 eV, where its cross-section for each volume is 28 μm² per μm³ and ε is −2.1 + 5.2i for the polarisation that absorbs most. By 5 eV that cross-section has risen further, to 36. The sphere's plasmon needs ε₁ near −3.5 and a small ε₂.", "From 0.70 eV to 2.28 eV, ε₁ is negative for one polarisation and positive for another, and that is the widest of several such stretches. But to count as hyperbolic it has to be larger in size than ε₂ in both, and no such range is 0.05 eV wide. Within that stretch it comes nearest at 1.52 eV, where ε is −11 + 11i across c and 7.5 + 3.6i along c.", "The remaining notes are on the crystal's structure and ground state.", "The crystal lies 46 meV per atom above another structure of this formula, a measured one (COD 1539310) in space group P6_3/mmc."]}, "run_times": {"this_property": ["r²SCAN+rVV10 single point with independent-particle optics (3 atoms, 1,029 k-points, 25 empty bands): 7.4 min on 4 vCPUs (AMD EPYC)."]}}